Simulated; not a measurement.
{"material": "amorphous SiO₂/largely crystalline HfO₂ with an oxide layer of 75% W and 25% Lu", "family": "dipole layers between amorphous silica and largely crystalline hafnia", "design": {"dopant": "Lu", "codopant": "W", "share": 75}, "added_cations_1e14_per_cm2": {"Lu": 1.81, "W": 5.44}, "method": "Learned potentials made this structure. NEP89 quenched the two films, and PET-MAD relaxed them, and then, with every mass set to 25 u, melted the middle of the stack at 5000 K, held it at 3200 K for 4.5 ps, cooled it to 1400 K in 9 ps and then to 100 K, and relaxed it. r²SCAN at 500 eV (PAW, Γ point, dipole correction) then relaxed it for up to 12 steps, towards 0.12 eV/Å. Atoms tagged 0 stayed where the potentials put them, and those tagged 2 moved as one body. The undoped stacks' and crystalline oxides' values were calculated beforehand in the DFT code, with the same PAW files. A threshold shift is the vacuum step of a blank, which is the same stack with a layer of HfO₂, less this stack's.", "check_against_measurements": "This method missed its check: for six elements, differences between mean shifts were 0.32 V off, where 0.25 was allowed and predicting no change gives 0.44. That supports a large change's direction, and not its size. The other quantities are unchecked. No measured shift was compared for Lu. No measured shift was compared for W.", "limits": "There is no silicon channel, gate metal or fixed charge, and the layer was put at the interface by hand. The potentials have no explicit long-range electrostatics. PET-MAD's energies favour large dipoles more than r²SCAN's do, so it probably exaggerates differences between layers. The slab's free faces can set its gap. The melt's height is fixed by an assumed volume for each oxide, which the added thickness mostly repeats.", "note": "This is one small glass. Its step scatters from glass to glass by 0.6 to 1.2 V, depending on the layer, so only the mean of many is a prediction. A state's shares are as the DFT code divides it among the atoms, and another division would give other shares.", "zero_of_the_shifts": "The blank only adds HfO₂ to HfO₂, which should shift nothing, yet its vacuum step lies 0.26 ± 0.05 V from that of the stack with no layer, for an unknown cause. So the zero of these shifts is unsure by about that much, and those from the blank were mostly more negative than the measured ones. This layer's mean shift is negative from the blank and positive from the stack with no layer, so the calculation doesn't show which way it moves a threshold.", "threshold_shift_of_all_cells_V": {"mean": -0.038, "standard_error": 0.074, "cells": 126, "mean_from_the_stack_with_no_layer": 0.243}, "r2SCAN": {"vacuum_step_hafnia_less_silica_eV": -0.444, "slab_gap_eV": 2.198, "highest_filled_state_shares": {"O": 0.94, "Si": 0.0, "Hf": 0.06, "Lu": 0.0, "W": 0.0}, "lowest_empty_state_shares": {"O": 0.38, "Si": 0.0, "Hf": 0.02, "Lu": 0.01, "W": 0.59}, "threshold_shift_V": -1.144, "largest_force_left_eV_per_angstrom": 0.225, "dopants": {"Lu": {"effective_coordination_number": 4.91, "oxygen_bond_angstrom": 2.213, "share_of_its_oxygens_on_Si": 0.0, "share_of_its_oxygens_on_Hf": 0.38}, "W": {"effective_coordination_number": 4.57, "oxygen_bond_angstrom": 1.842, "share_of_its_oxygens_on_Si": 0.0, "share_of_its_oxygens_on_Hf": 0.62}}, "Si_O_Si_bridges": 48, "oxygens_on_one_Si": 0, "O_O_bonds": 0}, "structure_from_the_learned_potentials": {"cell_angstrom": [10.5, 10.5, 30.0], "elements": "O Si O O Si O O O O O O O Si Si O O Si Si O O Si O O O O O O Si Si O Si Si O Si Si Si O Si O O O Si Si O O O O O Si Si O O Si Si O O O O O O Si O O O O Si O O O O Si O O O O Hf O O Hf O O O O O O O Hf O O O O O O Hf O O O O Hf O O O Hf Hf O O Hf Hf O O O O O O O O Hf O Hf O Hf Hf O Hf O Hf O Hf O Hf Hf O Hf O O Hf O Hf Hf O O Hf O Hf O Lu O O O W O O O O W W O O O W O O O W O Lu O O O W O O O", "tags": "11101010001001110000010010011111101100010101111100010010000101001011001012222211221111222121212211221211112221111112122212222121211121212221121111111111111111111111111111111", "positions_angstrom": [[2.506, 5.391, 10.133], [1.929, 8.125, 11.782], [10.237, 1.914, 10.892], [10.174, 3.996, 5.08], [6.012, 1.598, 11.652], [6.128, 1.006, 5.558], [5.683, 1.539, 10.058], [4.032, 7.667, 8.181], [0.287, 7.834, 7.396], [8.171, 8.088, 7.746], [5.301, 0.257, 12.272], [9.475, 1.37, 5.471], [5.433, 10.312, 6.452], [3.201, 4.126, 9.37], [9.809, 8.414, 9.714], [8.921, 10.146, 11.391], [9.619, 8.668, 8.146], [2.504, 10.096, 6.714], [2.319, 4.42, 5.459], [2.261, 8.677, 5.912], [0.765, 8.012, 5.852], [6.846, 7.048, 9.774], [1.303, 0.606, 6.341], [10.314, 9.224, 5.241], [8.363, 7.56, 11.81], [5.412, 8.695, 6.135], [7.575, 3.194, 5.382], [2.292, 5.222, 11.754], [4.681, 9.328, 11.758], [4.672, 4.085, 10.097], [6.834, 7.062, 11.386], [8.781, 1.154, 10.84], [10.237, 4.166, 9.665], [4.936, 7.294, 6.877], [5.103, 4.422, 11.642], [0.692, 3.201, 10.545], [6.409, 2.52, 7.684], [6.594, 1.3, 8.746], [6.242, 6.45, 7.324], [2.104, 2.911, 9.707], [8.523, 5.543, 8.304], [9.491, 8.649, 11.283], [10.264, 0.127, 6.125], [8.119, 1.183, 9.34], [1.188, 4.014, 11.887], [10.04, 7.184, 17.109], [6.282, 5.556, 11.798], [4.432, 9.408, 10.149], [9.132, 2.937, 5.789], [0.816, 5.0, 5.712], [6.099, 10.469, 7.935], [2.205, 8.077, 10.18], [6.217, 2.586, 6.059], [9.75, 4.507, 8.178], [1.836, 6.62, 12.384], [9.269, 3.171, 7.393], [0.504, 5.069, 7.31], [4.152, 6.164, 6.001], [0.719, 6.55, 5.148], [3.213, 8.943, 12.405], [3.755, 4.588, 6.231], [3.751, 4.904, 12.417], [2.544, 9.824, 8.306], [3.454, 4.271, 7.795], [0.42, 8.666, 12.061], [7.463, 6.754, 8.317], [5.477, 2.984, 12.314], [0.932, 5.95, 18.981], [3.888, 0.28, 6.311], [4.923, 3.544, 5.733], [3.316, 8.717, 9.197], [9.679, 10.195, 7.588], [3.448, 6.771, 18.85], [2.715, 2.46, 22.9], [10.49, 2.451, 23.095], [4.119, 7.701, 23.39], [2.748, 0.702, 24.851], [7.999, 0.703, 24.851], [10.264, 4.168, 19.648], [1.377, 4.435, 20.982], [10.483, 5.948, 23.099], [7.993, 4.202, 24.866], [8.168, 8.382, 18.691], [8.734, 0.221, 17.618], [9.205, 7.393, 21.257], [0.489, 1.358, 16.961], [9.366, 4.198, 23.39], [2.743, 4.2, 24.86], [0.309, 0.696, 24.91], [3.174, 1.871, 16.675], [2.707, 5.945, 22.903], [6.11, 5.867, 19.341], [7.957, 5.946, 22.905], [5.274, 4.046, 19.426], [7.966, 2.462, 22.904], [10.49, 9.446, 23.091], [9.65, 0.803, 21.001], [6.902, 0.496, 20.275], [1.457, 2.45, 24.482], [7.996, 7.699, 24.855], [6.631, 7.798, 20.968], [5.555, 7.706, 24.92], [7.587, 6.021, 20.832], [10.435, 0.865, 19.049], [1.982, 0.149, 19.344], [0.273, 5.294, 15.205], [4.119, 4.202, 23.39], [6.708, 2.454, 24.487], [5.236, 9.45, 23.098], [2.087, 7.054, 16.539], [8.839, 5.801, 19.251], [4.451, 9.655, 19.566], [1.346, 7.919, 20.597], [3.884, 4.373, 20.977], [8.689, 4.303, 13.372], [0.305, 7.699, 24.915], [9.163, 1.194, 15.889], [5.559, 0.702, 24.912], [9.371, 7.697, 23.387], [5.552, 4.202, 24.919], [6.448, 9.17, 19.665], [4.125, 0.704, 23.386], [2.744, 7.699, 24.857], [6.703, 5.951, 24.49], [5.24, 2.455, 23.097], [7.988, 2.049, 20.769], [5.233, 5.954, 23.104], [2.86, 9.42, 20.823], [2.714, 9.449, 22.902], [2.458, 6.171, 20.735], [10.08, 7.506, 19.537], [5.563, 0.313, 17.341], [1.456, 9.446, 24.482], [3.786, 7.644, 21.323], [7.966, 9.449, 22.903], [2.622, 2.639, 20.775], [0.302, 4.198, 24.916], [9.376, 0.698, 23.385], [6.706, 9.451, 24.484], [3.458, 0.808, 21.382], [5.058, 9.162, 14.999], [1.452, 5.946, 24.486], [6.722, 3.662, 20.605], [3.661, 0.581, 18.219], [5.616, 8.179, 17.619], [6.68, 6.182, 17.301], [10.443, 2.595, 14.883], [0.02, 9.264, 18.491], [9.877, 9.69, 15.571], [3.711, 7.547, 17.282], [8.044, 5.526, 15.757], [2.318, 4.54, 17.095], [2.627, 3.25, 14.602], [8.078, 2.863, 15.746], [9.063, 4.25, 15.02], [6.253, 9.666, 16.101], [9.057, 2.497, 19.122], [3.243, 9.288, 17.181], [7.63, 1.73, 11.839], [0.854, 5.567, 16.915], [10.139, 4.335, 17.458], [1.863, 0.542, 14.486], [1.072, 2.514, 19.491], [9.288, 8.866, 17.047], [9.129, 4.158, 21.286], [4.05, 4.015, 16.06], [7.364, 0.267, 15.205], [7.652, 8.32, 16.198], [5.636, 4.092, 17.439], [1.706, 1.939, 15.428], [5.777, 8.14, 11.997], [4.614, 6.238, 16.254], [3.988, 2.374, 19.243]]}, "structure_after_r2SCAN": {"cell_angstrom": [10.5, 10.5, 30.0], "elements": "O Si O O Si O O O O O O O Si Si O O Si Si O O Si O O O O O O Si Si O Si Si O Si Si Si O Si O O O Si Si O O O O O Si Si O O Si Si O O O O O O Si O O O O Si O O O O Si O O O O Hf O O Hf O O O O O O O Hf O O O O O O Hf O O O O Hf O O O Hf Hf O O Hf Hf O O O O O O O O Hf O Hf O Hf Hf O Hf O Hf O Hf O Hf Hf O Hf O O Hf O Hf Hf O O Hf O Hf O Lu O O O W O O O O W W O O O W O O O W O Lu O O O W O O O", "tags": "11101010001001110000010010011111101100010101111100010010000101001011001012222211221111222121212211221211112221111112122212222121211121212221121111111111111111111111111111111", "positions_angstrom": [[2.569, 5.387, 10.16], [1.928, 8.105, 11.767], [10.237, 1.901, 10.864], [10.174, 3.996, 5.08], [6.014, 1.587, 11.648], [6.128, 1.006, 5.558], [5.685, 1.57, 10.054], [4.032, 7.667, 8.181], [0.287, 7.834, 7.396], [8.171, 8.088, 7.746], [5.255, 0.277, 12.242], [9.475, 1.37, 5.471], [5.433, 10.312, 6.452], [3.201, 4.11, 9.365], [9.797, 8.409, 9.712], [8.955, 10.138, 11.401], [9.619, 8.668, 8.146], [2.504, 10.096, 6.714], [2.319, 4.42, 5.459], [2.261, 8.677, 5.912], [0.765, 8.012, 5.852], [6.834, 7.034, 9.767], [1.303, 0.606, 6.341], [10.314, 9.224, 5.241], [8.35, 7.551, 11.8], [5.412, 8.695, 6.135], [7.575, 3.194, 5.382], [2.301, 5.2, 11.762], [4.661, 9.33, 11.753], [4.67, 4.057, 10.105], [6.829, 7.07, 11.375], [8.788, 1.133, 10.827], [10.241, 4.172, 9.66], [4.936, 7.294, 6.877], [5.121, 4.41, 11.625], [0.683, 3.192, 10.533], [6.409, 2.52, 7.684], [6.594, 1.3, 8.746], [6.242, 6.45, 7.324], [2.098, 2.913, 9.693], [8.523, 5.543, 8.304], [9.487, 8.628, 11.284], [10.264, 0.127, 6.125], [8.115, 1.157, 9.334], [1.18, 4.023, 11.857], [9.961, 6.936, 16.365], [6.248, 5.574, 11.8], [4.422, 9.408, 10.14], [9.132, 2.937, 5.789], [0.816, 5.0, 5.712], [6.099, 10.469, 7.935], [2.199, 8.044, 10.162], [6.217, 2.586, 6.059], [9.75, 4.507, 8.178], [1.907, 6.604, 12.397], [9.269, 3.171, 7.393], [0.504, 5.069, 7.31], [4.152, 6.164, 6.001], [0.719, 6.55, 5.148], [3.192, 8.94, 12.364], [3.755, 4.588, 6.231], [3.766, 4.839, 12.483], [2.544, 9.824, 8.306], [3.454, 4.271, 7.795], [0.409, 8.586, 12.048], [7.463, 6.754, 8.317], [5.507, 2.992, 12.34], [0.875, 5.661, 18.208], [3.888, 0.28, 6.311], [4.923, 3.544, 5.733], [3.309, 8.712, 9.196], [9.679, 10.195, 7.588], [3.398, 6.433, 18.104], [2.583, 2.193, 22.189], [10.357, 2.185, 22.383], [3.987, 7.434, 22.679], [2.615, 0.436, 24.14], [7.867, 0.437, 24.14], [10.124, 3.864, 18.941], [1.223, 4.184, 20.271], [10.351, 5.681, 22.388], [7.861, 3.936, 24.154], [8.023, 8.003, 17.949], [8.528, -0.102, 16.933], [9.1, 7.126, 20.518], [0.265, 1.1, 16.327], [9.234, 3.932, 22.679], [2.611, 3.933, 24.149], [0.176, 0.43, 24.198], [2.895, 1.267, 16.048], [2.574, 5.679, 22.192], [6.093, 5.582, 18.602], [7.824, 5.679, 22.193], [5.09, 3.837, 18.587], [7.834, 2.195, 22.193], [10.358, 9.18, 22.38], [9.519, 0.521, 20.321], [6.808, 0.162, 19.561], [1.325, 2.184, 23.771], [7.864, 7.432, 24.144], [6.505, 7.502, 20.286], [5.422, 7.439, 24.209], [7.527, 5.77, 20.114], [10.31, 0.568, 18.388], [1.836, -0.165, 18.674], [0.188, 5.057, 14.521], [3.987, 3.936, 22.678], [6.576, 2.187, 23.776], [5.104, 9.184, 22.387], [2.022, 6.777, 15.772], [8.8, 5.509, 18.528], [4.33, 9.317, 18.937], [1.241, 7.617, 19.858], [3.759, 4.142, 20.224], [8.66, 4.127, 12.697], [0.172, 7.433, 24.204], [8.978, 0.97, 15.244], [5.427, 0.436, 24.201], [9.239, 7.43, 22.676], [5.42, 3.936, 24.207], [6.322, 8.845, 18.965], [3.993, 0.437, 22.675], [2.612, 7.432, 24.146], [6.571, 5.685, 23.779], [5.108, 2.188, 22.386], [7.83, 1.751, 20.055], [5.1, 5.687, 22.392], [2.718, 9.131, 20.136], [2.581, 9.183, 22.19], [2.378, 5.884, 20.033], [10.003, 7.216, 18.805], [5.482, 0.067, 16.784], [1.324, 9.18, 23.771], [3.659, 7.356, 20.622], [7.833, 9.183, 22.191], [2.506, 2.394, 20.075], [0.17, 3.931, 24.205], [9.244, 0.432, 22.673], [6.574, 9.184, 23.773], [3.351, 0.554, 20.642], [4.878, 9.01, 14.426], [1.32, 5.68, 23.775], [6.494, 3.222, 19.705], [3.574, 0.31, 17.648], [5.513, 7.958, 16.976], [6.615, 6.014, 16.588], [10.29, 2.348, 14.254], [-0.139, 8.991, 17.797], [9.684, 9.469, 14.87], [3.604, 7.303, 16.564], [7.976, 5.306, 15.075], [2.312, 4.262, 16.25], [2.555, 2.847, 13.995], [7.932, 2.66, 15.046], [8.999, 4.021, 14.357], [6.127, 9.456, 15.491], [8.934, 2.202, 18.419], [3.109, 9.005, 16.588], [7.626, 1.68, 11.828], [0.824, 5.27, 16.233], [10.118, 4.006, 16.739], [1.574, 0.246, 13.787], [0.95, 2.212, 18.834], [9.141, 8.582, 16.332], [8.929, 3.895, 20.555], [4.034, 4.097, 14.985], [7.164, 0.078, 14.551], [7.496, 8.072, 15.456], [5.395, 3.964, 16.588], [1.559, 1.593, 14.819], [5.779, 8.156, 11.955], [4.601, 6.181, 15.398], [3.825, 2.156, 18.51]]}, "run_times": ["melt and quench of 2 cells with the learned potential PET-MAD, 64 runs (173 atoms): 2,756 to 6,761 s each on 4 vCPUs (AMD EPYC, Intel Xeon).", "r²SCAN relaxation, 127 runs (173 atoms): 136 to 1,190 s each on 16 vCPUs (AMD EPYC, Intel Xeon).", "HSE06 single point, 4 runs (173 atoms): 491 to 932 s each on 16 vCPUs (AMD EPYC, Intel Xeon)."]}